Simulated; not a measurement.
{"formula": "Ba2CeNbO6", "space_group": "I4/m", "property": "Bader charges", "method": {"name": "r²SCAN+U (U = 1 eV on Ce), with Bader's analysis of the density", "program": "our DFT code", "known_error": "In our tests on over 100 crystals, our DFT code's and VASP's mean charges of an element differed by 0.01 e in the median, and by about 0.3 e at most, in perchlorates, where our DFT code's match a calculation with all the electrons."}, "notes": ["A Bader charge is not an oxidation state: in a salt it's usually smaller, and in an alloy it also counts how the atoms share the space.", "Our own script averages the atoms' charges, and gives any maximum of the density on a bond between two like atoms of a non-metal or metalloid to those atoms.", "The remaining notes are on the crystal's structure and ground state.", "In our tests on UO₂, CeO₂ and CeF₃, the gap in r²SCAN+U was about 1 to 3 eV too narrow (against the measured gaps in Chen and Kaltsoyannis, J. Phys. Chem. C 126, 11426, 2022; Lukens et al., Chemical Science, 2023; and Itoh et al., Journal of Luminescence, 2009).", "r²SCAN+U can choose the wrong magnetic order, or give one to a crystal that really has none."], "caution": "The crystal's structure or ground state is in some doubt; see the notes after the results.", "values": {"mean_charges_e": {"Ba": 1.58, "Ce": 2.08, "Nb": 2.87, "O": -1.35}, "mean_basin_volumes_Å3": {"Ba": 23.6, "Ce": 17.0, "Nb": 8.9, "O": 14.4}}, "structure": {"cell": {"a": 6.054, "c": 8.714}, "sites": [["Ba", "4d", 0, 0.5, 0.25], ["Ce", "2a", 0, 0, 0], ["Nb", "2b", 0, 0, 0.5], ["O", "4e", 0, 0, 0.2699], ["O", "8h", 0.2226, 0.3201, 0]], "relaxed_in": "r²SCAN+U (U = 1 eV on Ce)", "starting_structure": "a guess, made by putting other elements into another crystal's structure, and relaxing or resizing it with learned potentials"}, "ground_state": {"method": "r²SCAN+U", "program": "our DFT code", "energy_above_hull_meV_per_atom": 0, "magnetic_order": "ferromagnetic", "kind_of_order_is_decided_in_this_method": false}, "notes_on_the_results": {"notes": ["The remaining notes are on the crystal's structure and ground state.", "The magnetic order is undecided, since the lowest states are too close to rank with confidence."]}, "run_times": {"this_property": ["Our DFT code, r²SCAN+U single point with Bader charges (10 atoms, 6×6×6 k-mesh, spin-polarised): 73 s on 4 vCPUs (Intel Xeon)."]}}